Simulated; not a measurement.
{"what": "The least recoil energy that knocks AlF off a surface, as in sputtering and in the ion step of plasma atomic layer etching", "surface": "a rearranged form of amorphous Al₂O₃ with F, then modified (O replaced by 2 F: 6 in the cell, or 5.4 per nm²)", "kick": "It's given to the group AlF, led by its Al, with ligands that it shared with its neighbours, along the outward normal. All its atoms get the same velocity, whereas a real collision usually hits one. Of a recoil of the Al alone, only 59% would be the motion of the group as a whole, so its threshold could be quite different.", "series": "Other records change the material, its ending, the modifier, its coverage, the kicked atoms or the angle.", "method": "Born–Oppenheimer molecular dynamics in plane-wave PAW DFT, with r²SCAN in VASP, a cutoff of 400 eV and no dipole correction. It has Γ alone, Gaussian smearing of 0.08 eV, whose free energy it follows, and the PAW files Al, F, H and O.", "search": "The kicked atoms are given one common velocity, and the rest start still, at 0 K. Velocity Verlet moves them on VASP's forces, with no thermostat and a time step that keeps each move under about 0.1 Å. As bonds stretch, the electrons are solved again from spin-polarised starts, and a lower state is taken. A trial near the threshold then goes back to about where that state became the lower. The energy that it still gains is added to the outward motion of the kicked atoms and their ligands. A trial ends once the leading atom has turned back, or has come clear, with whatever it carries, by 2.5 Å more than the covalent radii's sum and at least 4 Å, or by 0.8 Å less once it's over the whole slab and pulled by under 0.2 eV/Å. One that does neither in 1.6 ps or 700 steps, or that nears the slab's next image, counts as not leaving. One that is clear counts as leaving if it has energy to spare. That is its kinetic energy along the normal, less the binding that remains and the numerical drift of the total energy, of which a hot molecule, or one with atoms that weren't kicked, is charged only its rise's share. The binding comes from the slab and the fragment calculated apart, each neutral and as it stands. Kicks are tried until one that takes it off and one that doesn't lie within 6%. That assumes that a stronger kick never does less, which can fail where the atom runs into others or can take them with it. Where that seemed likely, a weaker kick was tried too.", "limits": "This is one site and one direction, and counts only the first flight. What leaves is taken to be neutral, and the electrons stay in their lowest state that was found. Their total spin is free to change, which a real flight may be too quick for, and would then cost more. There are no vibrations, which would spread the threshold, and no spin–orbit coupling, which would lower it for a heavy open-shell atom. It isn't the ion energy at which sputtering begins, since an ion passes on only part of its energy, and that has to be turned outwards.", "check_against_measurements": "Three thresholds in r²SCAN were checked against electron-beam damage. A threshold's largest part is the energy to free an atom, which was checked by 24 elements' cohesive energies, without zero-point or spin–orbit terms. In r²SCAN those are a mean of 0.36 eV (6%) off, and the differences between elements 0.51 eV (25%), of which 94% have the right sign. The three thresholds meet the marks that were set beforehand, and those differences miss theirs, of 20%. Neither check has a surface of this sort, so it's unchecked.", "slab": "Al₃₆F₂₀H₆O₄₇, over 111 Å². The slab was cut from a glass that the learned potential PET-MAD-S 1.6 quenched from the melt, and that r²SCAN+rVV10 relaxed to zero stress. Its lower part is held, and carries three split water molecules. That potential placed the water, and annealed the slab, and r²SCAN+rVV10 then chose among several forms. The top's F atoms took the places of the hydroxyls from four split water molecules. This is one patch of 1.1 nm² of one glass, whose sites differ from each other and from other patches'. All that, and any count in its name, describes the surface as it was first made. A further search with nothing added, on learned potentials and then in DFT, found a rearranged form, which is the start here. Its energy against the first, in eV a cell, is -1.16 in r²SCAN+rVV10, -1.45 in RPBE and -1.20 in rev-vdW-DF2. Back bonds broken: 5 Al–O and 3 Al–F. New ones: 3 Al–F and 3 Al–O. Some F has gone into the slab, down to 3.6 Å under its top cation. A real surface needn't have this form. The modified layer is the lowest, in r²SCAN+rVV10 in our DFT code, of those that learned potentials proposed after 10,406 trial structures. A plasma leaves a layer that is less ordered, and often thicker. Its lattice is r²SCAN+rVV10's, from our DFT code. Its free atoms were relaxed in r²SCAN in VASP, to a largest force of 0.04 eV/Å.", "threshold_in_r²SCAN": {"eV": 13.1, "between_eV": [12.94, 13.33], "found": "where the spare energy vanishes, by interpolation", "the_Al_leaves_just_above_it_as": "AlF₃", "note": "After a kick of 12.94 eV, AlF₃ comes clear, but too slowly along the normal to get away. It then still has 1.4 eV of sideways motion, and wasn't followed further, so it might bounce off, and a kick under this threshold remove it in the end."}, "the_kicked_atoms": {"about": "In r²SCAN, before the kick. Bonds are judged by distance, up to 1.25 times the covalent radii's sum, but none is counted between a compound's cations, and only one for an H on a non-metal. Bader's charges scatter by about 0.1 e between like atoms.", "kicked_mass_Da": 46.0, "depth_of_the_Al_under_the_highest_atom_Å": 2.14, "bonds_to_the_rest_Å": {"Al–O": [1.77], "Al–F": [1.75, 1.78, 1.93], "F–Al": [1.99]}, "bonds_within_the_group_Å": {"Al–F": [1.74]}, "in_the_way": "Going straight, a kicked Al would pass 1.58 Å from F 93. They're 1.75 Å apart at rest, and their covalent radii sum to 1.78. That atom is carried off too.", "Bader_charges_e": {"the_kicked_Al": 2.53, "the_whole_group": 1.66, "mean_of_the_atoms_that_hold_it": {"Al": 2.52, "F": -0.87, "O": -1.62}}, "the_slab's_gap_on_these_k_points_eV": 4.81}, "frozen_removal_energy": {"about": "The energy to take the kicked atoms far away with every atom frozen, theirs and the slab's, as single points on the r²SCAN structure. The slab and the free atoms are each neutral, and each the lowest that a few starting spins led to. The other methods start from r²SCAN's electronic states, and only rVV10 has long-range dispersion. Nothing relaxes, so it's more than a desorption energy.", "eV": {"r²SCAN": 13.8, "r²SCAN+rVV10": 14.0, "PBEsol": 13.1, "RPBE": 11.53, "HSE06": 13.69}, "the_methods": "agree that it costs energy", "spread_eV": 2.48, "spread_%_of_r²SCAN's": 18.0, "moments_in_r²SCAN_μB": {"free AlF": 0, "the slab that is left": 2.0}}, "trials_in_r²SCAN": [{"kick_eV": 12.56, "outcome": "the Al turned back", "after_fs": 320, "steps_calculated": 140, "highest_rise_of_the_group's_centre_Å": 3.96, "drift_of_the_total_energy_%_of_the_kick": 3.4}, {"kick_eV": 12.94, "outcome": "AlF₃ comes clear, but would fall back", "after_fs": 378, "steps_calculated": 162, "highest_rise_of_the_group's_centre_Å": 4.12, "binding_that_remains_eV": 0.1, "spare_eV": -0.2, "drift_of_the_total_energy_%_of_the_kick": 3.6}, {"kick_eV": 13.33, "outcome": "AlF₃ leaves", "after_fs": 302, "steps_calculated": 139, "highest_rise_of_the_group's_centre_Å": 4.95, "kinetic_energy_along_the_normal_eV": 0.56, "binding_that_remains_eV": -0.01, "spare_eV": 0.45, "drift_of_the_total_energy_%_of_the_kick": 2.1}, {"kick_eV": 14.06, "outcome": "AlF₃ leaves", "after_fs": 195, "steps_calculated": 103, "highest_rise_of_the_group's_centre_Å": 4.88, "kinetic_energy_along_the_normal_eV": 1.19, "binding_that_remains_eV": 0.08, "spare_eV": 0.99, "drift_of_the_total_energy_%_of_the_kick": 1.7}, {"kick_eV": 15.73, "outcome": "AlF₃ leaves", "after_fs": 158, "steps_calculated": 95, "highest_rise_of_the_group's_centre_Å": 5.24, "kinetic_energy_along_the_normal_eV": 2.59, "binding_that_remains_eV": 0.09, "spare_eV": 2.36, "drift_of_the_total_energy_%_of_the_kick": 1.4}, {"kick_eV": 19.62, "outcome": "AlF₃ leaves", "after_fs": 122, "steps_calculated": 92, "highest_rise_of_the_group's_centre_Å": 5.27, "kinetic_energy_along_the_normal_eV": 5.2, "binding_that_remains_eV": 0.19, "spare_eV": 4.89, "drift_of_the_total_energy_%_of_the_kick": 1.0}], "the_slowest_flight_that_left": {"about": "In r²SCAN, after the kick of 13.33 eV. The rise, the kinetic energy and the pull are along the normal, for the centre of mass of the kicked atoms with any ligands that hung on them, less any that have broken away. Their moment is that within the PAW spheres, which hold only part of it.", "columns": ["fs", "rise_Å", "kinetic_energy_eV", "the_cell's_potential_energy_eV", "pull_back_eV_per_Å", "moment_μB"], "rows": [[7.3, 0.53, 11.27, 1.96, 5.74, 0.0], [14.97, 1.02, 8.61, 3.84, 4.94, 0.0], [24.33, 1.54, 6.07, 5.43, 4.98, 0.0], [35.51, 2.04, 3.58, 6.56, 4.88, 0.0], [50.03, 2.51, 1.83, 7.23, 1.53, 0.0], [70.38, 3.03, 1.28, 7.54, 1.13, 0.0], [91.34, 3.5, 1.29, 7.76, -0.24, 0.0], [117.52, 4.01, 0.5, 7.13, 1.02, 0.0], [278.93, 4.53, 0.69, 8.67, -1.77, 0.0]], "hardest_pull_eV_per_Å": 5.74, "at_a_rise_of_Å": 0.53, "as_AlF₃_comes_clear": {"angle_from_the_normal_deg": 52, "kinetic_energy_of_its_sideways_motion_eV": 0.89, "kinetic_energy_of_its_rotation_and_vibration_eV": 1.68, "kinetic_energy_of_the_slab_eV": 3.0, "largest_move_of_an_atom_of_the_slab_Å": 2.12}}, "tests_of_the_method": {"The frozen removal energy in r²SCAN on a shifted 2×2 mesh": {"eV": 13.8, "difference_eV": 0.0, "difference_%": 0.0}}, "structure": {"about": "In Å, with atoms counted from 0.", "cell": [[10.363, 0.0, 0.0], [-0.074, 10.699, 0.0], [0.0, 0.0, 26.3]], "symbols": ["Al", "Al", "O", "O", "O", "Al", "O", "Al", "O", "O", "O", "Al", "O", "O", "O", "Al", "O", "Al", "Al", "Al", "Al", "O", "O", "O", "O", "Al", "O", "O", "O", "Al", "O", "Al", "O", "Al", "Al", "O", "O", "O", "O", "Al", "O", "O", "Al", "O", "H", "H", "O", "H", "H", "O", "H", "H", "Al", "Al", "O", "O", "O", "O", "O", "Al", "O", "Al", "Al", "O", "Al", "O", "Al", "O", "Al", "Al", "O", "Al", "O", "Al", "O", "Al", "Al", "O", "Al", "Al", "O", "Al", "Al", "O", "Al", "Al", "O", "F", "F", "F", "F", "F", "F", "F", "F", "O", "F", "O", "F", "F", "F", "F", "F", "F", "F", "F", "F", "F", "F"], "positions": [[1.776, 5.05, 4.104], [1.059, 2.227, 4.485], [7.309, 9.059, 3.923], [9.895, 2.857, 3.856], [2.843, 6.349, 4.106], [8.641, 10.293, 4.097], [2.407, 3.369, 4.13], [9.449, 4.684, 4.081], [7.394, 1.112, 4.008], [9.609, 8.793, 4.656], [0.419, 4.942, 5.326], [3.141, 7.388, 5.432], [5.21, 2.731, 4.013], [3.776, 9.044, 5.201], [1.708, 0.529, 4.281], [8.071, 7.672, 4.858], [9.387, 0.712, 5.424], [8.473, 2.212, 4.85], [3.864, 3.176, 5.336], [5.698, 9.097, 4.78], [2.936, 10.63, 5.5], [1.593, 7.613, 6.329], [4.031, 1.361, 5.509], [7.882, 4.029, 4.639], [8.667, 6.339, 3.703], [10.305, 8.272, 6.16], [9.011, 7.104, 6.36], [6.329, 7.542, 5.528], [4.096, 6.629, 6.674], [0.954, 4.024, 6.782], [0.801, 2.328, 6.245], [0.226, 0.58, 6.739], [2.728, 4.054, 6.619], [5.694, 1.061, 4.626], [6.879, 4.149, 6.114], [1.936, 10.629, 6.955], [9.971, 9.604, 7.252], [5.972, 10.427, 5.972], [5.134, 4.168, 6.174], [5.875, 6.843, 7.183], [7.274, 5.504, 7.122], [7.605, 2.534, 6.503], [4.009, 4.947, 7.604], [0.467, 5.129, 2.828], [0.559, 4.656, 2.0], [9.216, 6.821, 3.071], [5.081, 10.394, 3.52], [5.632, 10.403, 2.731], [5.85, 3.325, 3.611], [9.748, 10.666, 2.761], [9.607, 0.713, 2.198], [1.074, 0.032, 3.696], [8.865, 5.936, 7.664], [1.938, 7.382, 8.079], [10.298, 4.921, 7.894], [5.294, 5.763, 8.584], [2.629, 5.949, 8.766], [9.852, 1.209, 8.298], [0.429, 7.798, 8.928], [6.063, 10.08, 7.645], [2.37, 1.506, 8.986], [9.92, 4.52, 9.721], [2.925, 10.634, 8.554], [8.706, 5.976, 9.482], [9.869, 9.405, 8.951], [6.297, 8.363, 8.172], [8.095, 1.871, 8.123], [0.594, 5.77, 10.617], [5.979, 2.79, 11.846], [0.696, 1.407, 9.763], [4.687, 10.828, 8.479], [5.395, 5.673, 10.274], [0.655, 10.275, 9.944], [3.108, 2.505, 10.289], [8.633, 8.613, 9.909], [6.9, 8.415, 9.887], [1.627, 9.385, 11.164], [7.309, 0.296, 8.578], [9.234, 2.693, 12.223], [2.318, 5.846, 10.501], [6.312, 4.428, 11.12], [5.863, 0.967, 9.712], [11.56, 12.136, 12.952], [4.725, 1.956, 10.757], [9.841, 7.204, 10.456], [7.798, 5.484, 11.073], [8.978, 4.151, 11.249], [8.792, 6.688, 11.904], [0.231, 8.36, 11.627], [3.901, 3.662, 8.964], [5.068, 2.993, 13.216], [8.626, 3.392, 8.885], [11.104, 3.249, 9.55], [10.661, 13.879, 12.989], [9.795, 11.781, 13.063], [6.56, 6.903, 10.71], [2.959, 8.775, 8.382], [12.061, 12.451, 11.313], [12.395, 12.275, 14.361], [3.983, 6.06, 11.177], [2.676, 4.141, 10.989], [3.074, 10.072, 10.411], [6.407, 2.459, 8.81], [1.593, 10.265, 12.663], [7.644, 2.758, 12.93], [6.044, 9.792, 10.528], [6.997, 1.476, 11.069], [2.38, 7.741, 10.934], [9.555, 1.685, 10.789]], "held_atoms": [0, 1, 2, 3, 4, 5, 6, 7, 8, 9, 10, 11, 12, 13, 14, 15, 16, 17, 18, 19, 20, 21, 22, 23, 24, 25, 26, 27, 28, 29, 30, 31, 32, 33, 34, 35, 36, 37, 38, 39, 40, 41, 42, 43, 44, 45, 46, 47, 48, 49, 50, 51], "kicked_atoms": [78, 104], "direction_of_the_kick": [0, 0, 1], "moves_of_over_0.2_Å_by_the_end_of_the_trial_at_13.33_eV": {"O 58": [0.15, 0.08, 0.21], "Al 61": [-0.27, -0.11, 0.1], "O 63": [-0.18, 0.24, -0.06], "Al 64": [-0.27, 0.58, -0.04], "O 67": [-0.21, -0.04, 0.1], "Al 68": [0.83, 0.31, -0.65], "Al 69": [0.2, 0.04, 0.16], "Al 71": [-0.23, 0.34, -0.02], "Al 73": [0.3, 0.01, -0.03], "O 74": [0.01, 0.26, 0.05], "Al 76": [-0.1, -0.2, -0.08], "O 77": [0.1, -0.12, -0.16], "Al 78": [3.09, -0.11, 5.8], "O 80": [-0.23, 0.3, -0.09], "Al 82": [-0.43, -0.31, -0.4], "O 83": [0.32, 0.04, 0.03], "Al 85": [-0.19, 0.26, -0.15], "O 86": [-0.6, 0.01, -0.35], "F 87": [-0.25, 0.28, -0.17], "F 89": [0.18, -0.23, -0.23], "F 90": [2.01, -0.45, -0.5], "F 91": [0.05, -0.09, -0.22], "F 92": [-0.21, -0.08, 0.23], "F 93": [2.34, 0.88, 5.17], "F 94": [2.01, 0.36, 6.05], "O 95": [-0.17, 0.31, -0.04], "O 97": [0.33, 0.02, 0.09], "F 98": [-1.91, 0.13, -0.47], "F 99": [-0.13, -0.21, 0.17], "F 100": [-0.02, -0.05, -0.43], "F 103": [-0.32, -0.12, -0.09], "F 104": [4.49, -0.78, 3.73], "F 106": [0.51, 0.12, -0.57], "F 107": [0.04, -0.16, 0.14], "F 108": [0.38, -0.47, 0.57]}}, "run_times": ["r²SCAN relaxation in VASP (109 atoms): 374 s on 32 vCPUs (AMD EPYC).", "single point in VASP (r²SCAN), 9 runs (105 to 109 atoms): 49 to 1,486 s each on 32 vCPUs (AMD EPYC, Intel Xeon).", "single points of a free atom or molecule in VASP, in several spin states (r²SCAN), 6 runs (2 to 4 atoms): 43 to 161 s each on 16 vCPUs (AMD EPYC, Intel Xeon).", "a leg of a r²SCAN trajectory in VASP, 10 runs (109 atoms): 306 to 4,544 s each on 32 vCPUs (AMD EPYC, Intel Xeon).", "single points in VASP (r²SCAN, r²SCAN+rVV10, PBEsol, RPBE), 2 runs (107 to 109 atoms): 162 to 372 s each on 32 vCPUs (AMD EPYC).", "single points of a free atom or molecule in VASP, in several spin states (r²SCAN, r²SCAN+rVV10, PBEsol, RPBE) (2 atoms): 61 s on 16 vCPUs (AMD EPYC).", "r²SCAN single point in VASP, with Bader's charges by critic2 (109 atoms): 120 s on 32 vCPUs (AMD EPYC).", "single points in VASP (r²SCAN, HSE06), 2 runs (107 to 109 atoms): 435 to 997 s each on 32 vCPUs (AMD EPYC, Intel Xeon).", "single points of a free atom or molecule in VASP, in several spin states (r²SCAN, HSE06) (2 atoms): 75 s on 16 vCPUs (AMD EPYC)."]}